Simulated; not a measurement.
{"formula": "RbNpBr6", "space_group": "C2/m", "property": "orbital make-up of the electronic states", "method": {"name": "r²SCAN+rVV10, with Löwdin's projections of the states", "program": "our DFT code", "known_error": "In our tests on 61 crystals, our DFT code and VASP agreed within 0.05 eV on a centre and 1 point on a share nine times in ten, but another choice of orbitals often changes a share by 10 to 60% of itself, and typically moves a centre by 0.1 eV, or by 0.3 for an early metal's d and 0.7 for a metal's p."}, "notes": ["Our DFT code projects the states on free atoms' orbitals, made orthogonal by Löwdin's method, and our own script averages over energy, so counts and shares are approximate.", "A shell's centre is the mean energy of the middle 80% of its filled states, over all its element's atoms, and its marks are the means around their 10% and 90% points. Its count includes its share of the bonds, so a formally empty shell has one too.", "Energies are from the valence-band top, and states are counted down to −12 eV, or −17 for Rb 4p, Np 6d and Br 4p. A shell may have gaps between its marks, so its centre is a mean and needn't be a level. Weight in a distant band can pull a mark far out, and the centre too.", "In reality the 5f states of Np are much changed by spin–orbit coupling and by correlation, which are left out, so their figures are only a rough guide.", "The shares of the highest filled and the lowest empty state are means over any states that are degenerate with them. Those within 0.3 eV can differ, since a flatter band nearby can outweigh that state.", "The rest of the states lies in shells that aren't named, such as most elements' outer s, or in no orbital, as between the atoms. Most metals' empty p shells aren't projected on, so their neighbours' counts and shares take in part of that weight.", "The d shell of Np is wide enough to take in part of the neighbours' states, so its weight in the filled states can be too high.", "These states are calculated without spin–orbit coupling, which would split Br 4p and Rb 4p.", "The remaining notes are on the crystal's structure and ground state.", "A partly filled 5f shell has several states in r²SCAN, and a calculation can end in one that is up to 0.1 eV per atom above the lowest, with another gap and another ranking of the magnetic orders.", "The ground state's moments on neptunium are the spins alone, without the orbital moments that spin–orbit coupling brings. The real moments on neptunium, and their order, may be quite different, or they may vanish.", "r²SCAN puts the filled 5f levels of neptunium too high and the empty ones too low, so the real gap may be much wider than r²SCAN's, as it was by 1.5 to 2 eV in our tests of three dioxides.", "r²SCAN+rVV10 can choose the wrong magnetic order, or give one to a crystal that really has none."], "caution": "The crystal's structure or ground state is in some doubt; see the notes after the results.", "structure": {"cell": {"a": 8.609, "b": 10.35, "c": 6.68, "beta": 105.29}, "sites": [["Rb", "2a", 0, 0, 0], ["Np", "2d", 0, 0.5, 0.5], ["Br", "4i", 0.2118, 0, 0.5814], ["Br", "8j", 0.1096, 0.3192, 0.7889]], "relaxed_in": "r²SCAN+rVV10", "starting_structure": "a calculated one from the Alexandria database"}, "values": {"filled_shells": {"Rb 4p": {"electrons_per_atom": 6.0, "centre_eV": -9.97, "lower_mark_eV": -10.0, "upper_mark_eV": -9.9}, "Np 6d": {"electrons_per_atom": 2.5, "centre_eV": null, "lower_mark_eV": null, "upper_mark_eV": -1.9}, "Np 5f": {"electrons_per_atom": 3.8, "centre_eV": -1.25, "lower_mark_eV": -2.1, "upper_mark_eV": -0.3}, "Br 4p": {"electrons_per_atom": 5.2, "centre_eV": -1.83, "lower_mark_eV": -3.1, "upper_mark_eV": -0.8}}, "shares_within_0.3_eV_of_the_valence_band_top_percent": {"Br 4p": 56, "Np 5f": 43}, "shares_within_0.3_eV_of_the_conduction_band_bottom_percent": {"Np 5f": 62, "Br 4p": 36, "the rest": 2}, "shares_of_the_highest_filled_state_percent": {"Br 4p": 58, "Np 5f": 41}, "shares_of_the_lowest_empty_state_percent": {"Np 5f": 70, "Br 4p": 28, "the rest": 2}}, "ground_state": {"method": "r²SCAN+rVV10", "program": "our DFT code", "energy_above_hull_meV_per_atom": 48, "magnetic_order": "antiferromagnetic"}, "notes_on_the_results": {"notes": ["Part of Np 6d lies far down, among the s bands, which pull its lower mark down to −14.2 eV, and can pull its centre too, which comes out at −4.40 eV, so neither is given as a value.", "The highest energy at which Rb 4p holds most of the states is −9.94 eV, and the next band begins 6.25 eV above that.", "The remaining notes are on the crystal's structure and ground state.", "The crystal's structure is within 0.1 Å of space group R-3m.", "The crystal's strongest bonds, judged by their lengths, formed layers before its relaxation, and now form a three-dimensional network."]}, "run_times": {"this_property": ["Our DFT code, r²SCAN+rVV10 single point with density of states (16 atoms, 60 k-points, 378-point k-mesh for the density of states, spin-polarised): 95 s on 16 vCPUs (Intel Xeon)."]}}